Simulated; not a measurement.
{"material": "amorphous SiO₂/largely crystalline HfO₂ with an oxide layer of 75% Sn and 25% La", "family": "dipole layers between amorphous silica and largely crystalline hafnia", "design": {"dopant": "Sn", "codopant": "La", "share": 25}, "added_cations_1e14_per_cm2": {"La": 1.81, "Sn": 5.44}, "method": "Learned potentials made this structure. NEP89 quenched the two films, and PET-MAD relaxed them, and then, with every mass set to 25 u, melted the middle of the stack at 5000 K, held it at 3200 K for 4.5 ps, cooled it to 1400 K in 9 ps and then to 100 K, and relaxed it. r²SCAN at 500 eV (PAW, Γ point, dipole correction) then relaxed it for up to 12 steps, towards 0.12 eV/Å. Atoms tagged 0 stayed where the potentials put them, and those tagged 2 moved as one body. The undoped stacks' and crystalline oxides' values were calculated beforehand in the DFT code, with the same PAW files. A threshold shift is the vacuum step of a blank, which is the same stack with a layer of HfO₂, less this stack's.", "check_against_measurements": "This method missed its check: for six elements, differences between mean shifts were 0.32 V off, where 0.25 was allowed and predicting no change gives 0.44. That supports a large change's direction, and not its size. The other quantities are unchecked. No measured shift was compared for Sn.", "limits": "There is no silicon channel, gate metal or fixed charge, and the layer was put at the interface by hand. The potentials have no explicit long-range electrostatics. PET-MAD's energies favour large dipoles more than r²SCAN's do, so it probably exaggerates differences between layers. The slab's free faces can set its gap. The melt's height is fixed by an assumed volume for each oxide, which the added thickness mostly repeats.", "note": "This is one small glass. Its step scatters from glass to glass by 0.6 to 1.2 V, depending on the layer, so only the mean of many is a prediction. A state's shares are as the DFT code divides it among the atoms, and another division would give other shares.", "zero_of_the_shifts": "The blank only adds HfO₂ to HfO₂, which should shift nothing, yet its vacuum step lies 0.26 ± 0.05 V from that of the stack with no layer, for an unknown cause. So the zero of these shifts is unsure by about that much, and those from the blank were mostly more negative than the measured ones. This layer's mean shift is negative from the blank and positive from the stack with no layer, so the calculation doesn't show which way it moves a threshold.", "threshold_shift_of_all_cells_V": {"mean": -0.218, "standard_error": 0.074, "cells": 124, "mean_from_the_stack_with_no_layer": 0.048}, "left_out_of_the_mean_because": "the gap was under 0.2 eV", "r2SCAN": {"vacuum_step_hafnia_less_silica_eV": -0.517, "slab_gap_eV": 0.016, "highest_filled_state_shares": {"O": 0.61, "Si": 0.01, "Hf": 0.01, "Sn": 0.36, "La": 0.0}, "lowest_empty_state_shares": {"O": 0.96, "Si": 0.0, "Hf": 0.04, "Sn": 0.01, "La": 0.0}, "threshold_shift_V": -1.072, "largest_force_left_eV_per_angstrom": 0.082, "dopants": {"La": {"effective_coordination_number": 4.52, "oxygen_bond_angstrom": 2.389, "share_of_its_oxygens_on_Si": 0.6, "share_of_its_oxygens_on_Hf": 0.4}, "Sn": {"effective_coordination_number": 4.6, "oxygen_bond_angstrom": 2.027, "share_of_its_oxygens_on_Si": 0.35, "share_of_its_oxygens_on_Hf": 0.61}}, "Si_O_Si_bridges": 40, "oxygens_on_one_Si": 17, "O_O_bonds": 0}, "structure_from_the_learned_potentials": {"cell_angstrom": [10.5, 10.5, 29.0], "elements": "O Si O O Si O O O O O O O Si Si O O Si Si O O Si O O O O O O Si Si O Si Si O Si Si Si O Si O O O Si Si O O O O O Si Si O O Si Si O O O O O O Si O O O O Si O O O O Si O O O O Hf O O Hf O O O O O O O Hf O O O O O O Hf O O O O Hf O O O Hf Hf O O Hf Hf O O O O O O O O Hf O Hf O Hf Hf O Hf O Hf O Hf O Hf Hf O Hf O O Hf O Hf Hf O O Hf O Hf O Sn O O Sn Sn O O O Sn O O Sn O O O O O Sn O O La La", "tags": "11101010001001110000010010011111101100010101111100010010000101001011001012222211221111222121212211221211112221111112122212222121211121212221121111111111111111111111111", "positions_angstrom": [[3.996, 5.14, 10.253], [2.533, 9.508, 11.695], [8.953, 0.008, 11.442], [10.174, 3.996, 5.069], [4.436, 5.636, 11.762], [6.128, 1.006, 5.547], [5.766, 1.193, 10.12], [4.032, 7.667, 8.17], [0.287, 7.834, 7.385], [8.171, 8.088, 7.734], [3.354, 0.399, 11.322], [9.475, 1.37, 5.46], [5.433, 10.312, 6.441], [3.252, 3.993, 9.403], [9.905, 8.684, 9.726], [10.239, 2.119, 10.855], [9.619, 8.668, 8.135], [2.504, 10.096, 6.703], [2.319, 4.42, 5.448], [2.261, 8.677, 5.901], [0.765, 8.012, 5.84], [6.837, 7.228, 9.719], [1.303, 0.606, 6.33], [10.314, 9.224, 5.23], [6.705, 9.127, 11.629], [5.412, 8.695, 6.124], [7.575, 3.194, 5.371], [9.993, 5.964, 16.466], [4.444, 1.576, 10.954], [3.808, 2.553, 9.835], [5.874, 8.178, 10.651], [8.702, 1.521, 10.884], [9.846, 4.336, 9.739], [4.936, 7.294, 6.866], [5.315, 9.102, 16.977], [0.368, 3.619, 10.748], [6.409, 2.52, 7.673], [6.594, 1.3, 8.734], [6.242, 6.45, 7.313], [1.721, 3.847, 9.894], [8.523, 5.543, 8.293], [10.018, 9.304, 11.232], [10.264, 0.127, 6.114], [8.104, 1.389, 9.352], [0.342, 4.367, 12.159], [3.044, 9.018, 13.118], [5.056, 7.126, 11.532], [4.831, 2.143, 12.429], [9.132, 2.937, 5.778], [0.816, 5.0, 5.701], [6.099, 10.469, 7.924], [2.61, 8.406, 10.464], [6.217, 2.586, 6.048], [9.75, 4.507, 8.167], [8.352, 6.081, 16.335], [9.269, 3.171, 7.382], [0.504, 5.069, 7.299], [4.152, 6.164, 5.99], [0.719, 6.55, 5.137], [4.911, 9.19, 9.841], [3.755, 4.588, 6.22], [5.187, 10.248, 15.814], [2.544, 9.824, 8.295], [3.454, 4.271, 7.784], [0.956, 9.881, 11.635], [7.463, 6.754, 8.306], [4.088, 9.079, 17.98], [1.254, 2.969, 14.584], [3.888, 0.28, 6.3], [4.923, 3.544, 5.722], [3.484, 8.793, 9.172], [9.679, 10.195, 7.577], [2.235, 3.945, 18.37], [2.847, 2.398, 21.911], [0.121, 2.39, 22.106], [4.251, 7.639, 22.401], [2.879, 0.641, 23.862], [8.131, 0.641, 23.862], [6.525, 3.089, 13.325], [1.538, 0.058, 14.861], [0.115, 5.886, 22.11], [8.125, 4.14, 23.877], [0.464, 7.308, 16.625], [4.965, 2.597, 18.622], [6.778, 0.536, 19.878], [9.65, 4.358, 20.34], [9.498, 4.136, 22.401], [2.875, 4.138, 23.872], [0.44, 0.635, 23.921], [6.85, 4.51, 19.76], [2.838, 5.884, 21.914], [9.245, 0.561, 16.672], [8.088, 5.884, 21.916], [8.377, 5.919, 19.829], [8.098, 2.4, 21.916], [0.122, 9.384, 22.102], [2.781, 5.399, 15.728], [1.111, 2.06, 19.611], [1.589, 2.389, 23.493], [8.128, 7.637, 23.866], [6.85, 7.215, 19.441], [5.686, 7.644, 23.931], [6.541, 6.162, 15.665], [0.147, 3.667, 18.755], [10.4, 5.802, 14.737], [9.817, 5.983, 18.351], [4.251, 4.14, 22.401], [6.84, 2.392, 23.498], [5.368, 9.389, 22.109], [6.152, 1.906, 14.9], [6.772, 9.613, 17.581], [9.363, 0.272, 20.272], [9.316, 7.696, 20.32], [0.841, 2.021, 17.113], [3.7, 0.613, 20.217], [0.436, 7.638, 23.926], [5.371, 3.268, 16.673], [5.691, 0.64, 23.924], [9.503, 7.635, 22.398], [5.684, 4.14, 23.93], [7.866, 9.353, 19.727], [4.257, 0.642, 22.397], [2.876, 7.637, 23.868], [6.835, 5.889, 23.501], [5.372, 2.393, 22.108], [5.228, 5.817, 19.454], [5.364, 5.892, 22.115], [10.325, 0.651, 18.551], [2.846, 9.388, 21.913], [7.047, 2.383, 19.363], [7.262, 0.55, 16.106], [7.942, 10.082, 14.513], [1.588, 9.385, 23.493], [8.129, 4.435, 13.533], [8.098, 9.388, 21.914], [3.165, 2.533, 19.726], [0.434, 4.136, 23.927], [9.508, 0.636, 22.396], [6.838, 9.389, 23.495], [1.827, 7.5, 19.643], [9.031, 2.432, 18.727], [1.584, 5.884, 23.497], [4.327, 7.529, 20.258], [3.059, 9.124, 19.68], [0.043, 4.396, 16.735], [7.752, 5.783, 12.049], [5.79, 4.753, 12.197], [5.448, 7.699, 16.176], [0.13, 1.265, 15.374], [10.07, 3.983, 13.95], [1.344, 9.821, 18.652], [3.644, 2.51, 16.047], [4.129, 4.292, 20.324], [2.033, 3.7, 16.347], [5.888, 4.42, 14.982], [6.998, 2.233, 17.289], [7.824, 8.772, 13.175], [9.187, 2.244, 14.429], [7.13, 7.025, 13.814], [7.713, 2.303, 11.875], [9.541, 8.204, 12.339], [9.278, 9.204, 18.295], [0.28, 7.918, 18.589], [3.273, 5.724, 12.824], [5.505, 5.231, 17.474], [2.107, 6.932, 14.412], [3.636, 0.721, 14.376]]}, "structure_after_r2SCAN": {"cell_angstrom": [10.5, 10.5, 29.0], "elements": "O Si O O Si O O O O O O O Si Si O O Si Si O O Si O O O O O O Si Si O Si Si O Si Si Si O Si O O O Si Si O O O O O Si Si O O Si Si O O O O O O Si O O O O Si O O O O Si O O O O Hf O O Hf O O O O O O O Hf O O O O O O Hf O O O O Hf O O O Hf Hf O O Hf Hf O O O O O O O O Hf O Hf O Hf Hf O Hf O Hf O Hf O Hf Hf O Hf O O Hf O Hf Hf O O Hf O Hf O Sn O O Sn Sn O O O Sn O O Sn O O O O O Sn O O La La", "tags": "11101010001001110000010010011111101100010101111100010010000101001011001012222211221111222121212211221211112221111112122212222121211121212221121111111111111111111111111", "positions_angstrom": [[4.023, 5.047, 10.231], [2.573, 9.41, 11.702], [8.997, -0.113, 11.375], [10.174, 3.996, 5.069], [4.541, 5.511, 11.71], [6.128, 1.006, 5.547], [5.778, 1.177, 10.12], [4.032, 7.667, 8.17], [0.287, 7.834, 7.385], [8.171, 8.088, 7.734], [3.376, 0.336, 11.378], [9.475, 1.37, 5.46], [5.433, 10.312, 6.441], [3.26, 3.926, 9.366], [9.986, 8.617, 9.701], [10.308, 1.983, 10.7], [9.619, 8.668, 8.135], [2.504, 10.096, 6.703], [2.319, 4.42, 5.448], [2.261, 8.677, 5.901], [0.765, 8.012, 5.84], [6.886, 7.221, 9.76], [1.303, 0.606, 6.33], [10.314, 9.224, 5.23], [6.619, 9.091, 11.723], [5.412, 8.695, 6.124], [7.575, 3.194, 5.371], [10.295, 5.743, 16.331], [4.455, 1.518, 10.964], [3.769, 2.489, 9.881], [5.86, 8.138, 10.674], [8.777, 1.396, 10.794], [9.825, 4.288, 9.748], [4.936, 7.294, 6.866], [5.666, 8.933, 16.848], [0.416, 3.492, 10.627], [6.409, 2.52, 7.673], [6.594, 1.3, 8.734], [6.242, 6.45, 7.313], [1.698, 3.77, 9.697], [8.523, 5.543, 8.293], [10.07, 9.186, 11.21], [10.264, 0.127, 6.114], [8.119, 1.315, 9.298], [0.544, 4.158, 12.064], [3.199, 8.847, 13.049], [5.062, 7.036, 11.507], [4.916, 2.065, 12.432], [9.132, 2.937, 5.778], [0.816, 5.0, 5.701], [6.099, 10.469, 7.924], [2.604, 8.363, 10.434], [6.217, 2.586, 6.048], [9.75, 4.507, 8.167], [8.652, 5.864, 16.22], [9.269, 3.171, 7.382], [0.504, 5.069, 7.299], [4.152, 6.164, 5.99], [0.719, 6.55, 5.137], [4.91, 9.161, 9.864], [3.755, 4.588, 6.22], [5.549, 10.048, 15.663], [2.544, 9.824, 8.295], [3.454, 4.271, 7.784], [0.983, 9.742, 11.738], [7.463, 6.754, 8.306], [4.445, 8.945, 17.858], [1.532, 2.787, 14.451], [3.888, 0.28, 6.3], [4.923, 3.544, 5.722], [3.483, 8.788, 9.161], [9.679, 10.195, 7.577], [2.555, 3.709, 18.234], [3.242, 2.157, 21.751], [0.516, 2.149, 21.946], [4.646, 7.399, 22.241], [3.274, 0.4, 23.702], [8.526, 0.401, 23.703], [6.665, 2.958, 13.24], [1.818, -0.127, 14.781], [0.51, 5.646, 21.95], [8.52, 3.9, 23.717], [0.76, 7.098, 16.479], [5.331, 2.4, 18.558], [7.186, 0.309, 19.75], [10.012, 4.115, 20.18], [9.893, 3.896, 22.242], [3.27, 3.898, 23.712], [0.835, 0.394, 23.761], [7.219, 4.299, 19.643], [3.233, 5.643, 21.754], [9.57, 0.362, 16.544], [8.483, 5.643, 21.756], [8.756, 5.678, 19.692], [8.493, 2.159, 21.756], [0.516, 9.144, 21.942], [3.101, 5.233, 15.718], [1.464, 1.8, 19.46], [1.984, 2.148, 23.334], [8.523, 7.397, 23.707], [7.231, 7.012, 19.325], [6.081, 7.403, 23.771], [6.809, 5.948, 15.635], [0.493, 3.429, 18.586], [10.675, 5.612, 14.616], [10.179, 5.748, 18.198], [4.646, 3.9, 22.241], [7.235, 2.152, 23.338], [5.762, 9.148, 21.95], [6.461, 1.762, 14.829], [7.118, 9.417, 17.463], [9.742, 0.025, 20.119], [9.716, 7.454, 20.155], [1.167, 1.807, 16.981], [4.068, 0.384, 20.053], [0.831, 7.397, 23.766], [5.698, 3.044, 16.554], [6.086, 0.4, 23.764], [9.898, 7.395, 22.238], [6.079, 3.9, 23.77], [8.205, 9.082, 19.565], [4.652, 0.402, 22.238], [3.271, 7.396, 23.709], [7.23, 5.649, 23.342], [5.767, 2.152, 21.949], [5.606, 5.604, 19.342], [5.759, 5.651, 21.955], [10.685, 0.408, 18.38], [3.24, 9.147, 21.753], [7.426, 2.176, 19.294], [7.597, 0.384, 15.997], [8.289, 9.895, 14.43], [1.982, 9.144, 23.334], [8.354, 4.281, 13.383], [8.492, 9.147, 21.754], [3.476, 2.278, 19.598], [0.828, 3.895, 23.768], [9.903, 0.396, 22.236], [7.233, 9.148, 23.336], [2.189, 7.285, 19.5], [9.387, 2.164, 18.624], [1.979, 5.644, 23.338], [4.678, 7.301, 20.094], [3.423, 8.928, 19.547], [0.334, 4.163, 16.578], [7.865, 5.651, 11.995], [5.945, 4.664, 12.075], [5.741, 7.508, 16.091], [0.416, 1.102, 15.233], [10.309, 3.806, 13.848], [1.703, 9.562, 18.534], [3.958, 2.296, 15.972], [4.466, 4.08, 20.158], [2.352, 3.504, 16.197], [6.118, 4.257, 14.88], [7.33, 2.04, 17.218], [7.874, 8.626, 13.122], [9.446, 2.08, 14.34], [7.274, 6.833, 13.717], [7.817, 2.184, 11.802], [9.532, 8.024, 12.223], [9.629, 8.969, 18.144], [0.615, 7.669, 18.447], [3.434, 5.492, 12.83], [5.868, 5.011, 17.376], [2.378, 6.796, 14.399], [3.897, 0.518, 14.272]]}, "run_times": ["melt and quench of 2 cells with the learned potential PET-MAD, 64 runs (167 atoms): 2,199 to 6,487 s each on 4 vCPUs (AMD EPYC, Intel Xeon).", "r²SCAN relaxation, 127 runs (167 atoms): 126 to 1,233 s each on 16 vCPUs (AMD EPYC, Intel Xeon).", "HSE06 single point, 4 runs (167 atoms): 661 to 1,401 s each on 16 vCPUs (AMD EPYC, Intel Xeon)."]}